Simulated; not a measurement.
{"material": "amorphous Si₀.₉Be₀.₁O₁.₉ on 4H-SiC", "family": "amorphous insulators on GaN and silicon carbide", "design": {"channel": "4H-SiC", "host": "Si", "guest": "Be", "share": 0.1, "nitrogen": 0}, "what": "one periodic stack of amorphous Si₀.₉Be₀.₁O₁.₉ and 4H-SiC(0001), with two interfaces", "formula": "Be4C120H24O84Si154", "method": "Quenched from the melt with the learned potential PET-MAD, and partly relaxed in r²SCAN with the channel's inner planes held. The barriers use this stack's line-up, HSE06 edges for the channel, and dielectric-dependent PBE0 edges for the vibrating glass. The channel is two mirrored halves, whose backs are capped with hydrogen and face each other across a gap.", "check_against_measurements": {"summary": "Barriers for holes were compared with 18 photoemission values from three groups, mostly of simple oxides on GaN. A change of insulator within one group's values was 0.63 eV off, against 1.03 eV for predicting no change, but among the metal oxides alone it was hardly better than predicting no change. Barriers for electrons failed the same check (1.6 eV off, no better than no change), and oxynitrides, the interface's own dipole and the other properties are unchecked.", "properties": {"barrier for holes": {"bar": "missed, with an error in a change of 0.63 eV, where 0.5 was allowed and predicting no change gives 1.03", "least_change_taken_as_resolved": "0.65 eV"}}, "failed": {"barrier for electrons": "an error in a change of 1.63 eV, against a bar of 0.50 and 1.60 for predicting no change"}}, "known_limit": "Against 12 measured cases on GaN and SiC, ten of this method's conduction edges were within about 0.8 eV, as often high as low. MgO's was about 3 eV too low, and that of an oxide of Al and Ti 1.5 eV too high. So a change in the barrier for electrons between insulators was no better than predicting none.", "caveats": ["By our own rule, a cell is partly crystallised if its cations' strongest Bragg peak is over half a perfect crystal's. Glassy ones have 0.15 to 0.4 of it, and some lie between.", "The hybrid's gaps of these glasses can miss those of real films by about 2 eV either way. Silica's is 9.9 eV against a measured 8.9 (Afanas'ev and Stesmans, 2000), and MgO's barriers on GaN are 2.3 eV for holes and 0.1 for electrons, against a measured 1.2 and 2.8 (Supardan and colleagues, 2019)."], "against_photoemission": "This very pair wasn't compared. In the check's SiO₂ on 4H-SiC, the insulator's conduction edge over the channel's valence edge is 0.13 eV above one group's measured value, and the barrier for holes is 0.88 eV above one group's measured value. This design may miss by another amount.", "quench_ps": 13.8, "partly_crystallised": false, "strongest_bragg_peak_of_the_cations": 0.251, "barriers_ev": {"electrons": 3.391, "holes": 2.981}, "r2scan_gap_at_one_k_point_ev": 2.931, "largest_force_left_ev_angstrom": 0.11, "structure_from_learned_potential": {"lattice_angstrom": [[9.228, 5.328, 0.0], [-9.228, 5.328, 0.0], [0.0, 0.0, 45.835]], "sites_fractional": [["Si", 0.0016, 0.5071, 0.5976], ["Si", 0.1608, 0.8331, 0.5968], ["Si", 0.0013, 0.0012, 0.5962], ["Si", 0.1671, 0.3386, 0.5974], ["Si", 0.3349, 0.668, 0.5958], ["Si", 0.3362, 0.1628, 0.5997], ["Si", 0.5006, 0.4999, 0.5992], ["Si", 0.664, 0.8338, 0.5976], ["Si", 0.4992, 0.9959, 0.5964], ["Si", 0.674, 0.3335, 0.6022], ["Si", 0.8329, 0.6705, 0.596], ["Si", 0.8414, 0.1687, 0.5996], ["C", 0.1678, 0.6695, 0.5837], ["C", 0.3323, 0.9982, 0.5842], ["C", 0.1707, 0.1699, 0.5854], ["C", 0.3354, 0.5002, 0.5841], ["C", 0.501, 0.8331, 0.5819], ["C", 0.5041, 0.3322, 0.5871], ["C", 0.664, 0.6667, 0.5844], ["C", 0.8333, 0.0005, 0.5846], ["C", 0.6705, 0.1672, 0.5866], ["C", 0.8314, 0.5003, 0.585], ["C", 0.9988, 0.835, 0.5817], ["C", 0.9999, 0.3372, 0.5841], ["Si", 0.1667, 0.6672, 0.5426], ["Si", 0.3328, 0.9997, 0.5429], ["Si", 0.168, 0.1674, 0.5434], ["Si", 0.3339, 0.4998, 0.5429], ["Si", 0.5003, 0.8333, 0.542], ["Si", 0.5012, 0.3331, 0.5442], ["Si", 0.6657, 0.6666, 0.543], ["Si", 0.8328, 0.0001, 0.5431], ["Si", 0.6679, 0.1675, 0.5439], ["Si", 0.8322, 0.4991, 0.5433], ["Si", 0.9998, 0.8336, 0.5418], ["Si", 0.9995, 0.3339, 0.543], ["C", 0.1667, 0.5, 0.5293], ["C", 0.3333, 0.8333, 0.5293], ["C", 0.1667, 1.0, 0.5293], ["C", 0.3333, 0.3333, 0.5293], ["C", 0.5, 0.6667, 0.5293], ["C", 0.5, 0.1667, 0.5293], ["C", 0.6667, 0.5, 0.5293], ["C", 0.8333, 0.8333, 0.5293], ["C", 0.6667, 1.0, 0.5293], ["C", 0.8333, 0.3333, 0.5293], ["C", 0.0, 0.6667, 0.5293], ["C", 0.0, 0.1667, 0.5293], ["Si", 0.1667, 0.5, 0.488], ["Si", 0.3333, 0.8333, 0.488], ["Si", 0.1667, 1.0, 0.488], ["Si", 0.3333, 0.3333, 0.488], ["Si", 0.5, 0.6667, 0.488], ["Si", 0.5, 0.1667, 0.488], ["Si", 0.6667, 0.5, 0.488], ["Si", 0.8333, 0.8333, 0.488], ["Si", 0.6667, 1.0, 0.488], ["Si", 0.8333, 0.3333, 0.488], ["Si", 0.0, 0.6667, 0.488], ["Si", 0.0, 0.1667, 0.488], ["C", 0.1667, 0.6667, 0.4743], ["C", 0.3333, 0.0, 0.4743], ["C", 0.1667, 0.1667, 0.4743], ["C", 0.3333, 0.5, 0.4743], ["C", 0.5, 0.8333, 0.4743], ["C", 0.5, 0.3333, 0.4743], ["C", 0.6667, 0.6667, 0.4743], ["C", 0.8333, 0.0, 0.4743], ["C", 0.6667, 0.1667, 0.4743], ["C", 0.8333, 0.5, 0.4743], ["C", 0.0, 0.8333, 0.4743], ["C", 0.0, 0.3333, 0.4743], ["Si", 0.1667, 0.6667, 0.4331], ["Si", 0.3333, 0.0, 0.4331], ["Si", 0.1667, 0.1667, 0.4331], ["Si", 0.3333, 0.5, 0.4331], ["Si", 0.5, 0.8333, 0.4331], ["Si", 0.5, 0.3333, 0.4331], ["Si", 0.6667, 0.6667, 0.4331], ["Si", 0.8333, 0.0, 0.4331], ["Si", 0.6667, 0.1667, 0.4331], ["Si", 0.8333, 0.5, 0.4331], ["Si", 0.0, 0.8333, 0.4331], ["Si", 0.0, 0.3333, 0.4331], ["C", 1.0, 0.5, 0.4195], ["C", 0.1667, 0.8333, 0.4195], ["C", 0.0, 0.0, 0.4195], ["C", 0.1667, 0.3333, 0.4195], ["C", 0.3333, 0.6667, 0.4195], ["C", 0.3333, 0.1667, 0.4195], ["C", 0.5, 0.5, 0.4195], ["C", 0.6667, 0.8333, 0.4195], ["C", 0.5, 1.0, 0.4195], ["C", 0.6667, 0.3333, 0.4195], ["C", 0.8333, 0.6667, 0.4195], ["C", 0.8333, 0.1667, 0.4195], ["Si", 1.0, 0.5, 0.3782], ["Si", 0.1667, 0.8333, 0.3782], ["Si", 0.0, 0.0, 0.3782], ["Si", 0.1667, 0.3333, 0.3782], ["Si", 0.3333, 0.6667, 0.3782], ["Si", 0.3333, 0.1667, 0.3782], ["Si", 0.5, 0.5, 0.3782], ["Si", 0.6667, 0.8333, 0.3782], ["Si", 0.5, 1.0, 0.3782], ["Si", 0.6667, 0.3333, 0.3782], ["Si", 0.8333, 0.6667, 0.3782], ["Si", 0.8333, 0.1667, 0.3782], ["C", 0.1667, 0.6667, 0.3644], ["C", 0.3333, 0.0, 0.3644], ["C", 0.1667, 0.1667, 0.3644], ["C", 0.3333, 0.5, 0.3644], ["C", 0.5, 0.8333, 0.3644], ["C", 0.5, 0.3333, 0.3644], ["C", 0.6667, 0.6667, 0.3644], ["C", 0.8333, 0.0, 0.3644], ["C", 0.6667, 0.1667, 0.3644], ["C", 0.8333, 0.5, 0.3644], ["C", 0.0, 0.8333, 0.3644], ["C", 0.0, 0.3333, 0.3644], ["H", 0.1667, 0.6667, 0.3411], ["H", 0.3333, 0.0, 0.3411], ["H", 0.1667, 0.1667, 0.3411], ["H", 0.3333, 0.5, 0.3411], ["H", 0.5, 0.8333, 0.3411], ["H", 0.5, 0.3333, 0.3411], ["H", 0.6667, 0.6667, 0.3411], ["H", 0.8333, 0.0, 0.3411], ["H", 0.6667, 0.1667, 0.3411], ["H", 0.8333, 0.5, 0.3411], ["H", 0.0, 0.8333, 0.3411], ["H", 0.0, 0.3333, 0.3411], ["Si", 0.9995, 0.5022, 0.0004], ["Si", 0.1665, 0.8362, 0.0019], ["Si", 0.0022, 0.0014, 0.0006], ["Si", 0.1677, 0.3341, 0.0018], ["Si", 0.3293, 0.6651, 0.9996], ["Si", 0.3338, 0.1687, 0.0009], ["Si", 0.4974, 0.4997, 0.9992], ["Si", 0.6678, 0.8441, 0.9976], ["Si", 0.501, 0.0012, 0.9997], ["Si", 0.6685, 0.3365, 0.0003], ["Si", 0.8382, 0.6725, 0.9994], ["Si", 0.8352, 0.1736, 0.9997], ["C", 0.1656, 0.6679, 0.0137], ["C", 0.3358, 0.0028, 0.0134], ["C", 0.1668, 0.1668, 0.0148], ["C", 0.3342, 0.5025, 0.0142], ["C", 0.4984, 0.8332, 0.013], ["C", 0.5021, 0.3361, 0.0136], ["C", 0.667, 0.6715, 0.0103], ["C", 0.8355, 0.0055, 0.0125], ["C", 0.667, 0.1685, 0.0138], ["C", 0.8338, 0.504, 0.0138], ["C", 0.9999, 0.8357, 0.0154], ["C", 0.0015, 0.3365, 0.0139], ["Si", 0.1663, 0.6664, 0.0551], ["Si", 0.3341, 0.0008, 0.055], ["Si", 0.1665, 0.1663, 0.0554], ["Si", 0.3338, 0.5008, 0.0551], ["Si", 0.4998, 0.833, 0.0545], ["Si", 0.5006, 0.3339, 0.0549], ["Si", 0.6666, 0.6678, 0.0538], ["Si", 0.8336, 0.001, 0.0545], ["Si", 0.6666, 0.1668, 0.0549], ["Si", 0.8335, 0.501, 0.055], ["Si", 0.9997, 0.8335, 0.0556], ["Si", 0.0, 0.3337, 0.0551], ["C", 0.1667, 0.5, 0.0685], ["C", 0.3333, 0.8333, 0.0685], ["C", 0.1667, 1.0, 0.0685], ["C", 0.3333, 0.3333, 0.0685], ["C", 0.5, 0.6667, 0.0685], ["C", 0.5, 0.1667, 0.0685], ["C", 0.6667, 0.5, 0.0685], ["C", 0.8333, 0.8333, 0.0685], ["C", 0.6667, 1.0, 0.0685], ["C", 0.8333, 0.3333, 0.0685], ["C", 0.0, 0.6667, 0.0685], ["C", 0.0, 0.1667, 0.0685], ["Si", 0.1667, 0.5, 0.1099], ["Si", 0.3333, 0.8333, 0.1099], ["Si", 0.1667, 1.0, 0.1099], ["Si", 0.3333, 0.3333, 0.1099], ["Si", 0.5, 0.6667, 0.1099], ["Si", 0.5, 0.1667, 0.1099], ["Si", 0.6667, 0.5, 0.1099], ["Si", 0.8333, 0.8333, 0.1099], ["Si", 0.6667, 1.0, 0.1099], ["Si", 0.8333, 0.3333, 0.1099], ["Si", 0.0, 0.6667, 0.1099], ["Si", 0.0, 0.1667, 0.1099], ["C", 0.1667, 0.6667, 0.1236], ["C", 0.3333, 0.0, 0.1236], ["C", 0.1667, 0.1667, 0.1236], ["C", 0.3333, 0.5, 0.1236], ["C", 0.5, 0.8333, 0.1236], ["C", 0.5, 0.3333, 0.1236], ["C", 0.6667, 0.6667, 0.1236], ["C", 0.8333, 0.0, 0.1236], ["C", 0.6667, 0.1667, 0.1236], ["C", 0.8333, 0.5, 0.1236], ["C", 0.0, 0.8333, 0.1236], ["C", 0.0, 0.3333, 0.1236], ["Si", 0.1667, 0.6667, 0.1648], ["Si", 0.3333, 0.0, 0.1648], ["Si", 0.1667, 0.1667, 0.1648], ["Si", 0.3333, 0.5, 0.1648], ["Si", 0.5, 0.8333, 0.1648], ["Si", 0.5, 0.3333, 0.1648], ["Si", 0.6667, 0.6667, 0.1648], ["Si", 0.8333, 0.0, 0.1648], ["Si", 0.6667, 0.1667, 0.1648], ["Si", 0.8333, 0.5, 0.1648], ["Si", 0.0, 0.8333, 0.1648], ["Si", 0.0, 0.3333, 0.1648], ["C", 1.0, 0.5, 0.1784], ["C", 0.1667, 0.8333, 0.1784], ["C", 0.0, 0.0, 0.1784], ["C", 0.1667, 0.3333, 0.1784], ["C", 0.3333, 0.6667, 0.1784], ["C", 0.3333, 0.1667, 0.1784], ["C", 0.5, 0.5, 0.1784], ["C", 0.6667, 0.8333, 0.1784], ["C", 0.5, 1.0, 0.1784], ["C", 0.6667, 0.3333, 0.1784], ["C", 0.8333, 0.6667, 0.1784], ["C", 0.8333, 0.1667, 0.1784], ["Si", 1.0, 0.5, 0.2197], ["Si", 0.1667, 0.8333, 0.2197], ["Si", 0.0, 0.0, 0.2197], ["Si", 0.1667, 0.3333, 0.2197], ["Si", 0.3333, 0.6667, 0.2197], ["Si", 0.3333, 0.1667, 0.2197], ["Si", 0.5, 0.5, 0.2197], ["Si", 0.6667, 0.8333, 0.2197], ["Si", 0.5, 1.0, 0.2197], ["Si", 0.6667, 0.3333, 0.2197], ["Si", 0.8333, 0.6667, 0.2197], ["Si", 0.8333, 0.1667, 0.2197], ["C", 0.1667, 0.6667, 0.2335], ["C", 0.3333, 0.0, 0.2335], ["C", 0.1667, 0.1667, 0.2335], ["C", 0.3333, 0.5, 0.2335], ["C", 0.5, 0.8333, 0.2335], ["C", 0.5, 0.3333, 0.2335], ["C", 0.6667, 0.6667, 0.2335], ["C", 0.8333, 0.0, 0.2335], ["C", 0.6667, 0.1667, 0.2335], ["C", 0.8333, 0.5, 0.2335], ["C", 0.0, 0.8333, 0.2335], ["C", 0.0, 0.3333, 0.2335], ["H", 0.1667, 0.6667, 0.2568], ["H", 0.3333, 0.0, 0.2568], ["H", 0.1667, 0.1667, 0.2568], ["H", 0.3333, 0.5, 0.2568], ["H", 0.5, 0.8333, 0.2568], ["H", 0.5, 0.3333, 0.2568], ["H", 0.6667, 0.6667, 0.2568], ["H", 0.8333, 0.0, 0.2568], ["H", 0.6667, 0.1667, 0.2568], ["H", 0.8333, 0.5, 0.2568], ["H", 0.0, 0.8333, 0.2568], ["H", 0.0, 0.3333, 0.2568], ["O", 0.7994, 0.9361, 0.8285], ["O", 0.0061, 0.5335, 0.6323], ["Si", 0.4962, 0.1926, 0.7734], ["O", 0.5541, 0.1332, 0.8644], ["O", 0.9511, 0.8321, 0.6794], ["Si", 0.299, 0.7976, 0.6905], ["Si", 0.0724, 0.8926, 0.7836], ["O", 0.8266, 0.3632, 0.9153], ["O", 0.1571, 0.3519, 0.6326], ["O", 0.1604, 0.6476, 0.6811], ["Si", 0.0147, 0.8426, 0.9522], ["O", 0.7549, 0.318, 0.7025], ["O", 0.0398, 0.3135, 0.909], ["O", 0.5306, 0.2938, 0.9026], ["Si", 0.6552, 0.3004, 0.674], ["Si", 0.1968, 0.8591, 0.9007], ["Be", 0.6176, 0.2336, 0.8322], ["Si", 0.5211, 0.4977, 0.6698], ["O", 0.8336, 0.2, 0.9639], ["O", 0.0014, 0.989, 0.6319], ["O", 0.3513, 0.6821, 0.6312], ["O", 0.8188, 0.8573, 0.9038], ["O", 0.7632, 0.3656, 0.8341], ["O", 0.3309, 0.1851, 0.9653], ["O", 0.2753, 0.9209, 0.676], ["O", 0.0832, 0.0765, 0.8821], ["Si", 0.3143, 0.6786, 0.9292], ["O", 0.9346, 0.3649, 0.7529], ["Si", 0.7673, 0.7154, 0.8837], ["O", 0.9016, 0.1401, 0.7842], ["O", 0.6509, 0.2899, 0.7558], ["O", 0.3906, 0.2636, 0.7686], ["Si", 0.7805, 0.7656, 0.7534], ["O", 0.638, 0.9469, 0.7788], ["Si", 0.3624, 0.0887, 0.6676], ["O", 0.8445, 0.6983, 0.6312], ["O", 0.74, 0.5759, 0.9014], ["O", 0.4905, 0.9681, 0.6316], ["O", 0.6388, 0.8336, 0.6334], ["O", 0.6527, 0.0585, 0.9151], ["O", 0.3615, 0.4347, 0.6847], ["Si", 0.7729, 0.2808, 0.7361], ["O", 0.98, 0.4832, 0.9645], ["Si", 0.922, 0.3293, 0.8899], ["Si", 0.3223, 0.3232, 0.9522], ["Si", 0.0107, 0.321, 0.7797], ["O", 0.162, 0.8209, 0.7699], ["O", 0.5923, 0.9133, 0.8629], ["O", 0.0877, 0.1527, 0.827], ["O", 0.3034, 0.8065, 0.7248], ["Si", 0.8197, 0.6767, 0.6917], ["O", 0.0057, 0.398, 0.8093], ["O", 0.4688, 0.4704, 0.9638], ["O", 0.8756, 0.175, 0.6351], ["Si", 0.5859, 0.9394, 0.9412], ["O", 0.2883, 0.545, 0.9096], ["O", 0.4771, 0.8002, 0.9227], ["O", 0.804, 0.6783, 0.7268], ["Si", 0.178, 0.1832, 0.8564], ["O", 0.2068, 0.7351, 0.9186], ["O", 0.6997, 0.3338, 0.6384], ["O", 0.5239, 0.7371, 0.8172], ["O", 0.2983, 0.1602, 0.6891], ["Si", 0.0065, 0.5367, 0.6676], ["Si", 0.21, 0.3788, 0.9], ["Be", 0.9774, 0.9516, 0.8985], ["Si", 0.6456, 0.8232, 0.8423], ["O", 0.9948, 0.4566, 0.8663], ["O", 0.307, 0.6508, 0.9644], ["O", 0.6914, 0.343, 0.9644], ["O", 0.7494, 0.1188, 0.7345], ["O", 0.8688, 0.6971, 0.9637], ["O", 0.1625, 0.8154, 0.8672], ["O", 0.2251, 0.3503, 0.8664], ["Si", 0.0208, 0.2735, 0.6554], ["O", 0.0063, 0.9822, 0.9648], ["O", 0.2074, 0.2583, 0.7288], ["O", 0.2887, 0.3065, 0.9184], ["O", 0.5738, 0.3887, 0.6806], ["O", 0.5017, 0.5014, 0.6347], ["O", 0.827, 0.9295, 0.743], ["Si", 0.7796, 0.0327, 0.7593], ["O", 0.4223, 0.0304, 0.7592], ["O", 0.0947, 0.8993, 0.8186], ["O", 0.4526, 0.8124, 0.6794], ["O", 0.6128, 0.6981, 0.7654], ["Si", 0.3198, 0.8566, 0.7581], ["O", 0.1231, 0.0533, 0.7705], ["Si", 0.4298, 0.1608, 0.8824], ["O", 0.9996, 0.6268, 0.8259], ["Si", 0.9864, 0.8408, 0.6451], ["O", 0.8803, 0.5683, 0.6803], ["O", 0.3441, 0.1428, 0.635], ["O", 0.6726, 0.8831, 0.9626], ["Si", 0.5319, 0.7746, 0.7832], ["O", 0.5062, 0.9968, 0.964], ["O", 0.6622, 0.6493, 0.68], ["Si", 0.0361, 0.773, 0.843], ["Si", 0.2385, 0.2686, 0.6948], ["O", 0.899, 0.786, 0.7779], ["O", 0.3329, 0.1799, 0.8575], ["O", 0.9848, 0.3784, 0.6747], ["Si", 0.4898, 0.8257, 0.6453], ["O", 0.9019, 0.7582, 0.8609], ["O", 0.1831, 0.3282, 0.9666], ["O", 0.1252, 0.8309, 0.6319], ["O", 0.6363, 0.6944, 0.8626], ["Be", 0.9322, 0.0674, 0.8178], ["Si", 0.6505, 0.0626, 0.8795], ["Si", 0.9343, 0.4575, 0.8331], ["O", 0.3762, 0.7544, 0.7734], ["Be", 0.6744, 0.4215, 0.9052], ["O", 0.5278, 0.1342, 0.6752], ["Si", 0.8349, 0.3449, 0.9508], ["Si", 0.2249, 0.2255, 0.7624], ["O", 0.0818, 0.2047, 0.6788], ["O", 0.0585, 0.8677, 0.9173], ["O", 0.1539, 0.8415, 0.9666], ["O", 0.3391, 0.0166, 0.9026], ["O", 0.5195, 0.1795, 0.807], ["O", 0.817, 0.1817, 0.8724], ["O", 0.1673, 0.3309, 0.7765]]}, "structure_after_r2scan": {"lattice_angstrom": [[9.228, 5.328, 0.0], [-9.228, 5.328, 0.0], [0.0, 0.0, 45.835]], "sites_fractional": [["Si", 0.0009, 0.5048, 0.5975], ["Si", 0.1601, 0.8314, 0.5968], ["Si", 0.0001, 0.9991, 0.5964], ["Si", 0.1662, 0.3365, 0.5975], ["Si", 0.3339, 0.6661, 0.5958], ["Si", 0.3355, 0.1609, 0.5997], ["Si", 0.4996, 0.4977, 0.5993], ["Si", 0.6634, 0.8321, 0.5975], ["Si", 0.4983, 0.9941, 0.5965], ["Si", 0.6729, 0.3314, 0.6021], ["Si", 0.832, 0.6684, 0.596], ["Si", 0.8406, 0.1668, 0.5994], ["C", 0.1671, 0.6678, 0.5838], ["C", 0.3318, 0.9967, 0.5842], ["C", 0.1698, 0.1681, 0.5855], ["C", 0.3345, 0.4984, 0.5842], ["C", 0.5002, 0.8317, 0.5819], ["C", 0.5031, 0.3307, 0.5871], ["C", 0.6632, 0.6648, 0.5845], ["C", 0.8327, 0.9988, 0.5846], ["C", 0.6695, 0.1653, 0.5866], ["C", 0.831, 0.4986, 0.585], ["C", 0.9981, 0.8333, 0.5818], ["C", 0.9994, 0.3355, 0.5841], ["Si", 0.1667, 0.6671, 0.5428], ["Si", 0.3327, 0.9992, 0.543], ["Si", 0.1679, 0.1671, 0.5435], ["Si", 0.3338, 0.4996, 0.543], ["Si", 0.5002, 0.8331, 0.542], ["Si", 0.5011, 0.3328, 0.5443], ["Si", 0.6655, 0.6663, 0.5431], ["Si", 0.8327, 0.9997, 0.5431], ["Si", 0.6678, 0.1671, 0.544], ["Si", 0.832, 0.4989, 0.5434], ["Si", 0.9997, 0.8334, 0.5419], ["Si", 0.9994, 0.3337, 0.5431], ["C", 0.1667, 0.5, 0.5293], ["C", 0.3333, 0.8333, 0.5293], ["C", 0.1667, 1.0, 0.5293], ["C", 0.3333, 0.3333, 0.5293], ["C", 0.5, 0.6667, 0.5293], ["C", 0.5, 0.1667, 0.5293], ["C", 0.6667, 0.5, 0.5293], ["C", 0.8333, 0.8333, 0.5293], ["C", 0.6667, 1.0, 0.5293], ["C", 0.8333, 0.3333, 0.5293], ["C", 0.0, 0.6667, 0.5293], ["C", 0.0, 0.1667, 0.5293], ["Si", 0.1667, 0.5, 0.488], ["Si", 0.3333, 0.8333, 0.488], ["Si", 0.1667, 1.0, 0.488], ["Si", 0.3333, 0.3333, 0.488], ["Si", 0.5, 0.6667, 0.488], ["Si", 0.5, 0.1667, 0.488], ["Si", 0.6667, 0.5, 0.488], ["Si", 0.8333, 0.8333, 0.488], ["Si", 0.6667, 1.0, 0.488], ["Si", 0.8333, 0.3333, 0.488], ["Si", 0.0, 0.6667, 0.488], ["Si", 0.0, 0.1667, 0.488], ["C", 0.1667, 0.6667, 0.4743], ["C", 0.3333, 0.0, 0.4743], ["C", 0.1667, 0.1667, 0.4743], ["C", 0.3333, 0.5, 0.4743], ["C", 0.5, 0.8333, 0.4743], ["C", 0.5, 0.3333, 0.4743], ["C", 0.6667, 0.6667, 0.4743], ["C", 0.8333, 0.0, 0.4743], ["C", 0.6667, 0.1667, 0.4743], ["C", 0.8333, 0.5, 0.4743], ["C", 0.0, 0.8333, 0.4743], ["C", 0.0, 0.3333, 0.4743], ["Si", 0.1667, 0.6667, 0.4331], ["Si", 0.3333, 0.0, 0.4331], ["Si", 0.1667, 0.1667, 0.4331], ["Si", 0.3333, 0.5, 0.4331], ["Si", 0.5, 0.8333, 0.4331], ["Si", 0.5, 0.3333, 0.4331], ["Si", 0.6667, 0.6667, 0.4331], ["Si", 0.8333, 0.0, 0.4331], ["Si", 0.6667, 0.1667, 0.4331], ["Si", 0.8333, 0.5, 0.4331], ["Si", 0.0, 0.8333, 0.4331], ["Si", 0.0, 0.3333, 0.4331], ["C", 1.0, 0.5, 0.4195], ["C", 0.1667, 0.8333, 0.4195], ["C", 0.0, 0.0, 0.4195], ["C", 0.1667, 0.3333, 0.4195], ["C", 0.3333, 0.6667, 0.4195], ["C", 0.3333, 0.1667, 0.4195], ["C", 0.5, 0.5, 0.4195], ["C", 0.6667, 0.8333, 0.4195], ["C", 0.5, 1.0, 0.4195], ["C", 0.6667, 0.3333, 0.4195], ["C", 0.8333, 0.6667, 0.4195], ["C", 0.8333, 0.1667, 0.4195], ["Si", 1.0, 0.5, 0.3782], ["Si", 0.1667, 0.8333, 0.3782], ["Si", 0.0, 0.0, 0.3782], ["Si", 0.1667, 0.3333, 0.3782], ["Si", 0.3333, 0.6667, 0.3782], ["Si", 0.3333, 0.1667, 0.3782], ["Si", 0.5, 0.5, 0.3782], ["Si", 0.6667, 0.8333, 0.3782], ["Si", 0.5, 1.0, 0.3782], ["Si", 0.6667, 0.3333, 0.3782], ["Si", 0.8333, 0.6667, 0.3782], ["Si", 0.8333, 0.1667, 0.3782], ["C", 0.1667, 0.6667, 0.3644], ["C", 0.3333, 0.0, 0.3644], ["C", 0.1667, 0.1667, 0.3644], ["C", 0.3333, 0.5, 0.3644], ["C", 0.5, 0.8333, 0.3644], ["C", 0.5, 0.3333, 0.3644], ["C", 0.6667, 0.6667, 0.3644], ["C", 0.8333, 0.0, 0.3644], ["C", 0.6667, 0.1667, 0.3644], ["C", 0.8333, 0.5, 0.3644], ["C", 0.0, 0.8333, 0.3644], ["C", 0.0, 0.3333, 0.3644], ["H", 0.1667, 0.6667, 0.3411], ["H", 0.3333, 0.0, 0.3411], ["H", 0.1667, 0.1667, 0.3411], ["H", 0.3333, 0.5, 0.3411], ["H", 0.5, 0.8333, 0.3411], ["H", 0.5, 0.3333, 0.3411], ["H", 0.6667, 0.6667, 0.3411], ["H", 0.8333, 0.0, 0.3411], ["H", 0.6667, 0.1667, 0.3411], ["H", 0.8333, 0.5, 0.3411], ["H", 0.0, 0.8333, 0.3411], ["H", 0.0, 0.3333, 0.3411], ["Si", 0.9986, 0.4999, 0.0002], ["Si", 0.1659, 0.8343, 0.0018], ["Si", 0.0013, 0.9993, 0.0004], ["Si", 0.167, 0.3322, 0.0016], ["Si", 0.3284, 0.6628, 0.9997], ["Si", 0.333, 0.1666, 0.0009], ["Si", 0.4963, 0.4975, 0.9992], ["Si", 0.6664, 0.841, 0.9978], ["Si", 0.5001, 0.9988, 0.9997], ["Si", 0.6675, 0.3344, 0.0003], ["Si", 0.837, 0.67, 0.9995], ["Si", 0.8341, 0.1711, 0.9998], ["C", 0.1648, 0.6662, 0.0136], ["C", 0.335, 0.0008, 0.0133], ["C", 0.1657, 0.1647, 0.0147], ["C", 0.3334, 0.5007, 0.0142], ["C", 0.4974, 0.831, 0.0131], ["C", 0.5016, 0.3342, 0.0136], ["C", 0.6661, 0.6693, 0.0103], ["C", 0.8347, 0.0031, 0.0124], ["C", 0.6657, 0.1664, 0.0137], ["C", 0.833, 0.5021, 0.0138], ["C", 0.9993, 0.8338, 0.0153], ["C", 0.001, 0.3345, 0.0139], ["Si", 0.166, 0.6661, 0.0549], ["Si", 0.334, 0.0005, 0.0549], ["Si", 0.1661, 0.1658, 0.0553], ["Si", 0.3337, 0.5005, 0.055], ["Si", 0.4995, 0.8325, 0.0545], ["Si", 0.5006, 0.3336, 0.0548], ["Si", 0.6663, 0.6673, 0.0538], ["Si", 0.8336, 0.0009, 0.0544], ["Si", 0.6663, 0.1664, 0.0548], ["Si", 0.8333, 0.5008, 0.0549], ["Si", 0.9996, 0.8333, 0.0555], ["Si", 0.0002, 0.3334, 0.055], ["C", 0.1667, 0.5, 0.0685], ["C", 0.3333, 0.8333, 0.0685], ["C", 0.1667, 1.0, 0.0685], ["C", 0.3333, 0.3333, 0.0685], ["C", 0.5, 0.6667, 0.0685], ["C", 0.5, 0.1667, 0.0685], ["C", 0.6667, 0.5, 0.0685], ["C", 0.8333, 0.8333, 0.0685], ["C", 0.6667, 1.0, 0.0685], ["C", 0.8333, 0.3333, 0.0685], ["C", 0.0, 0.6667, 0.0685], ["C", 0.0, 0.1667, 0.0685], ["Si", 0.1667, 0.5, 0.1099], ["Si", 0.3333, 0.8333, 0.1099], ["Si", 0.1667, 1.0, 0.1099], ["Si", 0.3333, 0.3333, 0.1099], ["Si", 0.5, 0.6667, 0.1099], ["Si", 0.5, 0.1667, 0.1099], ["Si", 0.6667, 0.5, 0.1099], ["Si", 0.8333, 0.8333, 0.1099], ["Si", 0.6667, 1.0, 0.1099], ["Si", 0.8333, 0.3333, 0.1099], ["Si", 0.0, 0.6667, 0.1099], ["Si", 0.0, 0.1667, 0.1099], ["C", 0.1667, 0.6667, 0.1236], ["C", 0.3333, 0.0, 0.1236], ["C", 0.1667, 0.1667, 0.1236], ["C", 0.3333, 0.5, 0.1236], ["C", 0.5, 0.8333, 0.1236], ["C", 0.5, 0.3333, 0.1236], ["C", 0.6667, 0.6667, 0.1236], ["C", 0.8333, 0.0, 0.1236], ["C", 0.6667, 0.1667, 0.1236], ["C", 0.8333, 0.5, 0.1236], ["C", 0.0, 0.8333, 0.1236], ["C", 0.0, 0.3333, 0.1236], ["Si", 0.1667, 0.6667, 0.1648], ["Si", 0.3333, 0.0, 0.1648], ["Si", 0.1667, 0.1667, 0.1648], ["Si", 0.3333, 0.5, 0.1648], ["Si", 0.5, 0.8333, 0.1648], ["Si", 0.5, 0.3333, 0.1648], ["Si", 0.6667, 0.6667, 0.1648], ["Si", 0.8333, 0.0, 0.1648], ["Si", 0.6667, 0.1667, 0.1648], ["Si", 0.8333, 0.5, 0.1648], ["Si", 0.0, 0.8333, 0.1648], ["Si", 0.0, 0.3333, 0.1648], ["C", 1.0, 0.5, 0.1784], ["C", 0.1667, 0.8333, 0.1784], ["C", 0.0, 0.0, 0.1784], ["C", 0.1667, 0.3333, 0.1784], ["C", 0.3333, 0.6667, 0.1784], ["C", 0.3333, 0.1667, 0.1784], ["C", 0.5, 0.5, 0.1784], ["C", 0.6667, 0.8333, 0.1784], ["C", 0.5, 1.0, 0.1784], ["C", 0.6667, 0.3333, 0.1784], ["C", 0.8333, 0.6667, 0.1784], ["C", 0.8333, 0.1667, 0.1784], ["Si", 1.0, 0.5, 0.2197], ["Si", 0.1667, 0.8333, 0.2197], ["Si", 0.0, 0.0, 0.2197], ["Si", 0.1667, 0.3333, 0.2197], ["Si", 0.3333, 0.6667, 0.2197], ["Si", 0.3333, 0.1667, 0.2197], ["Si", 0.5, 0.5, 0.2197], ["Si", 0.6667, 0.8333, 0.2197], ["Si", 0.5, 1.0, 0.2197], ["Si", 0.6667, 0.3333, 0.2197], ["Si", 0.8333, 0.6667, 0.2197], ["Si", 0.8333, 0.1667, 0.2197], ["C", 0.1667, 0.6667, 0.2335], ["C", 0.3333, 0.0, 0.2335], ["C", 0.1667, 0.1667, 0.2335], ["C", 0.3333, 0.5, 0.2335], ["C", 0.5, 0.8333, 0.2335], ["C", 0.5, 0.3333, 0.2335], ["C", 0.6667, 0.6667, 0.2335], ["C", 0.8333, 0.0, 0.2335], ["C", 0.6667, 0.1667, 0.2335], ["C", 0.8333, 0.5, 0.2335], ["C", 0.0, 0.8333, 0.2335], ["C", 0.0, 0.3333, 0.2335], ["H", 0.1667, 0.6667, 0.2568], ["H", 0.3333, 0.0, 0.2568], ["H", 0.1667, 0.1667, 0.2568], ["H", 0.3333, 0.5, 0.2568], ["H", 0.5, 0.8333, 0.2568], ["H", 0.5, 0.3333, 0.2568], ["H", 0.6667, 0.6667, 0.2568], ["H", 0.8333, 0.0, 0.2568], ["H", 0.6667, 0.1667, 0.2568], ["H", 0.8333, 0.5, 0.2568], ["H", 0.0, 0.8333, 0.2568], ["H", 0.0, 0.3333, 0.2568], ["O", 0.7945, 0.9216, 0.8284], ["O", 0.005, 0.529, 0.6324], ["Si", 0.4906, 0.1798, 0.7737], ["O", 0.5492, 0.1199, 0.8645], ["O", 0.9497, 0.8259, 0.6796], ["Si", 0.2983, 0.7924, 0.6905], ["Si", 0.0669, 0.8795, 0.7835], ["O", 0.8236, 0.3536, 0.9153], ["O", 0.156, 0.3491, 0.6327], ["O", 0.1593, 0.6431, 0.6809], ["Si", 0.0126, 0.838, 0.9521], ["O", 0.7522, 0.3107, 0.7027], ["O", 0.037, 0.3041, 0.9091], ["O", 0.5276, 0.2797, 0.903], ["Si", 0.654, 0.2959, 0.6738], ["Si", 0.1909, 0.8468, 0.9008], ["Be", 0.6123, 0.2221, 0.8326], ["Si", 0.5186, 0.4921, 0.6699], ["O", 0.8321, 0.1961, 0.9639], ["O", 0.9988, 0.9848, 0.6321], ["O", 0.3512, 0.68, 0.6312], ["O", 0.8121, 0.8428, 0.9038], ["O", 0.7582, 0.353, 0.8347], ["O", 0.3304, 0.182, 0.9653], ["O", 0.2749, 0.9163, 0.6762], ["O", 0.0763, 0.0652, 0.8825], ["Si", 0.3101, 0.6698, 0.9294], ["O", 0.9289, 0.3522, 0.7532], ["Si", 0.7619, 0.7009, 0.8837], ["O", 0.8949, 0.1271, 0.7843], ["O", 0.6445, 0.2767, 0.7558], ["O", 0.3848, 0.2503, 0.7688], ["Si", 0.7748, 0.7539, 0.7535], ["O", 0.6319, 0.9342, 0.7788], ["Si", 0.361, 0.0839, 0.6674], ["O", 0.8435, 0.6954, 0.6313], ["O", 0.7363, 0.5616, 0.9013], ["O", 0.4884, 0.9649, 0.6317], ["O", 0.6382, 0.8318, 0.6334], ["O", 0.6505, 0.0494, 0.9151], ["O", 0.3594, 0.4284, 0.6851], ["Si", 0.7677, 0.2698, 0.7362], ["O", 0.978, 0.4796, 0.9644], ["Si", 0.9186, 0.3187, 0.8901], ["Si", 0.3218, 0.3196, 0.9522], ["Si", 0.0044, 0.3076, 0.78], ["O", 0.1556, 0.807, 0.7697], ["O", 0.5902, 0.9019, 0.8631], ["O", 0.0829, 0.1398, 0.8274], ["O", 0.3008, 0.7972, 0.7249], ["Si", 0.8173, 0.6705, 0.6916], ["O", 0.9994, 0.3844, 0.8096], ["O", 0.4673, 0.4671, 0.9637], ["O", 0.8752, 0.1722, 0.6349], ["Si", 0.5819, 0.932, 0.9414], ["O", 0.285, 0.5366, 0.9097], ["O", 0.4717, 0.7937, 0.9227], ["O", 0.7993, 0.6685, 0.7267], ["Si", 0.1726, 0.1713, 0.857], ["O", 0.1992, 0.7222, 0.9188], ["O", 0.6981, 0.3298, 0.6383], ["O", 0.5185, 0.7251, 0.8174], ["O", 0.2956, 0.1541, 0.6889], ["Si", 0.0054, 0.5318, 0.6675], ["Si", 0.2073, 0.3701, 0.9001], ["Be", 0.9703, 0.9366, 0.8979], ["Si", 0.6412, 0.8098, 0.8424], ["O", 0.9911, 0.4456, 0.8664], ["O", 0.3048, 0.645, 0.9644], ["O", 0.6904, 0.34, 0.9643], ["O", 0.7432, 0.1072, 0.7344], ["O", 0.8675, 0.6932, 0.9637], ["O", 0.1582, 0.8037, 0.8672], ["O", 0.2207, 0.3393, 0.8665], ["Si", 0.0196, 0.2693, 0.6553], ["O", 0.0051, 0.9782, 0.9645], ["O", 0.2033, 0.248, 0.729], ["O", 0.2885, 0.3007, 0.9183], ["O", 0.5726, 0.3841, 0.6806], ["O", 0.4991, 0.4966, 0.6349], ["O", 0.8207, 0.9176, 0.743], ["Si", 0.7732, 0.0208, 0.7593], ["O", 0.4169, 0.0173, 0.7598], ["O", 0.0895, 0.8866, 0.8185], ["O", 0.4526, 0.8091, 0.6794], ["O", 0.6073, 0.6856, 0.7655], ["Si", 0.3143, 0.8438, 0.7583], ["O", 0.1173, 0.04, 0.7703], ["Si", 0.4254, 0.1475, 0.8828], ["O", 0.993, 0.6142, 0.826], ["Si", 0.985, 0.8371, 0.6452], ["O", 0.8779, 0.5618, 0.6802], ["O", 0.3436, 0.1393, 0.635], ["O", 0.6689, 0.8765, 0.9626], ["Si", 0.5262, 0.762, 0.7834], ["O", 0.5043, 0.992, 0.9639], ["O", 0.6601, 0.6445, 0.6798], ["Si", 0.0313, 0.761, 0.843], ["Si", 0.2357, 0.2622, 0.6949], ["O", 0.8935, 0.774, 0.7779], ["O", 0.3271, 0.1669, 0.8583], ["O", 0.9837, 0.3738, 0.6748], ["Si", 0.4894, 0.8233, 0.6452], ["O", 0.8987, 0.748, 0.8614], ["O", 0.1827, 0.3248, 0.9664], ["O", 0.124, 0.8283, 0.632], ["O", 0.6317, 0.68, 0.8624], ["Be", 0.9276, 0.0533, 0.8181], ["Si", 0.6475, 0.0513, 0.8795], ["Si", 0.9291, 0.4452, 0.8333], ["O", 0.3702, 0.7413, 0.7736], ["Be", 0.6719, 0.4073, 0.9058], ["O", 0.5263, 0.1301, 0.6752], ["Si", 0.8333, 0.3404, 0.9509], ["Si", 0.2193, 0.2125, 0.7625], ["O", 0.0797, 0.1998, 0.6788], ["O", 0.0535, 0.8571, 0.9171], ["O", 0.1526, 0.8386, 0.9664], ["O", 0.3344, 0.0032, 0.9029], ["O", 0.5152, 0.1685, 0.8073], ["O", 0.8138, 0.1712, 0.8725], ["O", 0.1606, 0.3167, 0.7768]]}, "definitions": "The barrier for holes is the channel's valence edge less the insulator's, and that for electrons is the insulator's conduction edge less the channel's. By our own rule, the glass's valence edge passes over one filled level for every 20 anions, which in oxides usually puts it 0.2 to 0.7 eV under the highest, and with nitrogen can put it further. Its conduction edge passes over up to as many empty levels that are spread over fewer than ten atoms.", "run_times": ["r²SCAN and HSE06 on the channel's crystal (8 atoms): 8 s on 16 vCPUs (Intel Xeon).", "melt, quench and vibrations of the glass with PET-MAD, 6 runs (116 atoms): 2,391 to 2,605 s each on 4 vCPUs (AMD EPYC).", "r²SCAN relaxation of the glass in the DFT code, 6 runs (116 atoms): 122 to 390 s each on 16 vCPUs (AMD EPYC, Intel Xeon).", "levels of the glass in the DFT code, once with HSE06 and twice with dielectric-dependent PBE0, 6 runs (116 atoms): 245 to 318 s each on 16 vCPUs (AMD EPYC, Intel Xeon).", "melt and quench of the insulator on the channel with PET-MAD, 10 runs (290 atoms): 1,322 to 1,901 s each on 16 vCPUs (AMD EPYC).", "r²SCAN relaxation of the stack in the DFT code, 10 runs (386 atoms): 154 to 470 s each on 16 vCPUs (Intel Xeon)."]}